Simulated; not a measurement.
{"formula": "FeRh2Ir9", "space_group": "P4/mmm", "property": "Mössbauer parameters", "of": {"nucleus": "193Ir"}, "method": {"name": "r²SCAN", "program": "dft", "known_error": "These runs use the DFT code's usual PAW data, as the ground state did."}, "notes": ["The hyperfine field rests on the calculated magnetic order, leaves out its orbital and dipolar parts, which can be as large, and isn't given as a value. It has hardly been tested at this nucleus, and may be several times off.", "Spin–orbit coupling is left out, which can move the gradients at and beside Ir. In our tests it moved some heavy elements' by next to nothing, and Bi's in Bi₂Se₃ by over half.", "The gradients are those of the magnetic state, whose order, uneven filling of the orbitals or slight distortion can give a site a gradient or an asymmetry that the structure's symmetry forbids.", "A range runs over a site's atoms, which the magnetic state makes differ.", "The line was fitted to shifts from −2.26 to +0.26 mm/s, so one outside that range may be further off.", "The remaining notes are on the crystal's structure and ground state.", "r²SCAN puts the magnetic metals Cr, Fe and Co too low in energy beside many of their compounds, so one that has been made can seem unstable, most of all where that element is among its competing phases.", "r²SCAN can give a metal moments that are too large, or that the real one lacks, and can choose the wrong order."], "caution": "Some of these results are doubtful; see the notes after them.", "values": {"sites": {"Ir1": {"isomer_shift_mm_per_s": 0.33, "quadrupole_splitting_mm_per_s": -0.76, "Vzz_1e21_V_per_m2": -4.89, "asymmetry": 0.16, "Vzz_axis": "along c", "contact_hyperfine_field_T": null}, "Ir2": {"isomer_shift_mm_per_s": 0.3, "quadrupole_splitting_mm_per_s": null, "contact_hyperfine_field_T": null}, "Ir3": {"isomer_shift_mm_per_s": 0.26, "quadrupole_splitting_mm_per_s": -0.18, "Vzz_1e21_V_per_m2": -1.18, "asymmetry": 0.27, "Vzz_axis": "along c", "contact_hyperfine_field_T": null}, "Ir4": {"isomer_shift_mm_per_s": 0.28, "quadrupole_splitting_mm_per_s": {"from": -0.52, "to": -0.41}, "Vzz_1e21_V_per_m2": {"from": -3.35, "to": -2.64}, "asymmetry": {"from": 0.18, "to": 0.35}, "Vzz_axis": "at right angles to c", "contact_hyperfine_field_T": null}}, "mean_isomer_shift_mm_per_s": 0.29}, "structure": {"cell": {"a": 3.824, "c": 11.469}, "sites": [["Fe", "1a", 0, 0, 0], ["Rh", "2g", 0, 0, 0.3337], ["Ir", "1c", 0.5, 0.5, 0], ["Ir", "2e", 0, 0.5, 0.5], ["Ir", "2h", 0.5, 0.5, 0.3326], ["Ir", "4i", 0, 0.5, 0.165]], "relaxed_in": "r²SCAN", "starting_structure": "a calculated one from the Alexandria database"}, "ground_state": {"method": "r²SCAN", "program": "dft", "energy_above_hull_meV_per_atom": 22, "magnetic_order": "antiferromagnetic"}, "notes_on_the_results": {"notes": ["The parameters are for atoms at rest. Velocities are for the γ ray of 73 keV. The splitting has the sign of eQVzz, for the ground level's tabulated quadrupole moment Q of +751 mb (Stone, IAEA, INDC(NDS)-0833, 2021). A site's number counts its element's sites in the structure's order.", "At Ir1 the calculation gives a contact hyperfine field of zero.", "At Ir2 the quadrupole splitting comes out as 0.30 mm/s in size. That isn't given as a value, since a coarser mesh of k-points changes it by 0.10 mm/s.", "At Ir2 the calculation gives a contact hyperfine field of size 0.0 to 3.3 T.", "At Ir3, a coarser mesh of k-points changes the quadrupole splitting by 0.04 mm/s.", "At Ir3 the calculation gives a contact hyperfine field of zero.", "At Ir4, a coarser mesh of k-points changes the quadrupole splitting by 0.04 mm/s.", "At Ir4 the calculation gives a contact hyperfine field of size 0.0 to 16.5 T.", "By Löwdin's projections in the DFT code, Ir1's d orbitals hold 7.93 electrons, and dxy + dx²−y² − (dxz + dyz)/2 − dz² is +0.10, with z along the axis of Vzz; Ir3's d orbitals hold 7.87 electrons, and dxy + dx²−y² − (dxz + dyz)/2 − dz² is +0.03, with z along the axis of Vzz; Ir4's d orbitals hold 7.90 electrons, and dxy + dx²−y² − (dxz + dyz)/2 − dz² is +0.07, with z along the axis of Vzz. These counts move charge from anions to cations, so they compare only between sites with like neighbours, and to about 0.03 electron. A positive imbalance makes Vzz more positive, but uneven p orbitals, which aren't counted, often outweigh it.", "The isomer shift is against Ir metal, from the density at the nucleus by a straight line that is fitted to the measured shifts of 7 sites. So few sites make the known error itself unsure, and five of them are complex ions, which we calculated in salts of our own choice."]}, "run_times": {"this_property": ["r²SCAN single point with electric field gradients (24 atoms, 528 k-points, spin-polarised): 4.3 min on 16 vCPUs (Intel Xeon).", "r²SCAN single point with electric field gradients on a coarser k-mesh as a check (24 atoms, 270 k-points, spin-polarised): 7.7 min on 16 vCPUs (Intel Xeon).", "r²SCAN single point (24 atoms, 270 k-points, spin-polarised): 78 s on 16 vCPUs (AMD EPYC).", "Together these used 3.5 vCPU-hours."]}}